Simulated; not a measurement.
{"formula": "Rb3La2PuO6", "space_group": "C2/m", "property": "orbital make-up of the electronic states", "method": {"name": "r²SCAN+U (U = 1 eV on Pu), with Löwdin's projections of the states", "program": "dft", "known_error": "We haven't tested it with a U on an f shell, and without a U another choice of orbitals often changes a share by 10 to 60% of itself, and typically moves a centre by 0.1 eV, or by 0.3 for an early metal's d and 0.7 for a metal's p."}, "notes": ["The DFT code projects the states on free atoms' orbitals, made orthogonal by Löwdin's method, and our own script averages over energy, so counts and shares are approximate.", "A shell's centre is the mean energy of the middle 80% of its filled states, over all its element's atoms, and its marks are the means around their 10% and 90% points. Its count includes its share of the bonds, so a formally empty shell has one too.", "What a shell has below the lowest energy that is counted, as in the 2s bands of N, O and F, is left out, so its count can be short.", "Energies are from the valence-band top, and states are counted down to −12 eV, or −17 for Rb 4p. A shell may have gaps between its marks, so its centre is a mean and needn't be a level. Weight in a distant band can pull a mark far out, and the centre too.", "The U lowers the filled states of the shell that it acts on and raises the empty ones, so these figures depend on its size.", "In reality the 5f states of Pu are much changed by spin–orbit coupling and by correlation, which are left out, so their figures are only a rough guide.", "The shares of the highest filled and the lowest empty state are means over any states that are degenerate with them. Those within 0.3 eV can differ, since a flatter band nearby can outweigh that state.", "The rest of the states lies in shells that aren't named, such as most elements' outer s, or in no orbital, as between the atoms. Most metals' empty p shells aren't projected on, so their neighbours' counts and shares take in part of that weight.", "The d shells of La and Pu are wide enough to take in part of the neighbours' states, so their weight in the filled states can be too high.", "The f shell of La is empty in the free atom, so its count is mixed in from other states, and its weight in the filled states depends much on the projection.", "These states are calculated without spin–orbit coupling, which would split Rb 4p.", "The remaining notes are on the crystal's structure and ground state.", "With spin–orbit coupling a gap in r²SCAN+U is usually too narrow, so it needn't be nearer the real one than the gap without.", "r²SCAN+U can choose the wrong magnetic order, or give one to a crystal that really has none."], "caution": "The crystal's structure or ground state is in some doubt; see the notes after the results.", "values": {"filled_shells": {"Rb 4p": {"electrons_per_atom": 5.9, "centre_eV": -12.44, "lower_mark_eV": -12.9, "upper_mark_eV": -12.2}, "La 5d": {"electrons_per_atom": 1.2, "centre_eV": -3.79, "lower_mark_eV": -4.4, "upper_mark_eV": -2.9}, "La 4f": {"electrons_per_atom": 0.2, "centre_eV": -2.99, "lower_mark_eV": -3.9, "upper_mark_eV": -2.2}, "Pu 6d": {"electrons_per_atom": 1.2, "centre_eV": -3.78, "lower_mark_eV": -4.3, "upper_mark_eV": -2.9}, "Pu 5f": {"electrons_per_atom": 5.2, "centre_eV": -0.57, "lower_mark_eV": -2.7, "upper_mark_eV": 0.0}, "O 2p": {"electrons_per_atom": 4.9, "centre_eV": -3.35, "lower_mark_eV": -4.2, "upper_mark_eV": -2.7}}, "shares_within_0.3_eV_of_the_valence_band_top_percent": {"Pu 5f": 91, "O 2p": 5, "La 5d": 1, "the rest": 1}, "shares_within_0.3_eV_of_the_conduction_band_bottom_percent": {"La 5d": 40, "Pu 6d": 13, "Pu 5f": 5, "O 2p": 5, "La 4f": 1, "the rest": 36}, "shares_of_the_highest_filled_state_percent": {"Pu 5f": 94, "O 2p": 4, "La 5d": 1, "the rest": 1}, "shares_of_the_lowest_empty_state_percent": {"La 5d": 42, "Pu 6d": 15, "O 2p": 5, "the rest": 38}}, "structure": {"cell": {"a": 6.423, "b": 11.087, "c": 6.874, "beta": 108.27}, "sites": [["Rb", "2a", 0, 0, 0], ["Rb", "4g", 0, 0.334, 0], ["La", "4h", 0, 0.1665, 0.5], ["Pu", "2d", 0, 0.5, 0.5], ["O", "4i", 0.2329, 0, 0.6826], ["O", "8j", 0.224, 0.3369, 0.6813]], "relaxed_in": "r²SCAN+U (U = 1 eV on Pu)", "starting_structure": "a calculated one from the Alexandria database"}, "ground_state": {"method": "r²SCAN+U", "program": "dft", "energy_above_hull_meV_per_atom": 0, "magnetic_order": "antiferromagnetic"}, "notes_on_the_results": {"notes": ["The highest energy at which Rb 4p holds most of the states is −12.03 eV, and the next band begins 7.30 eV above that.", "The remaining notes are on the crystal's structure and ground state.", "The ground state's moments on plutonium are the spins alone, without the orbital moments that spin–orbit coupling brings. The real moments on plutonium, and their order, may be quite different, or they may vanish.", "The electrons with a U may settle in several states, and this is the lowest that a search found in this cell."]}, "run_times": {"this_property": ["r²SCAN+U single point with density of states (24 atoms, 48 k-points, 486-point k-mesh for the density of states, spin-polarised): 5.4 min on 16 vCPUs (Intel Xeon)."]}}